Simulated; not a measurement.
{"formula": "RbTlF4", "space_group": "Pbcm", "property": "elastic stiffness", "method": {"name": "r²SCAN, from the stresses under small strains with the atoms relaxed, at 0 K", "program": "dft", "known_error": "In our tests of r²SCAN on semiconductors and insulators without moments, the bulk modulus was typically 6% from the measured one (167 crystals), and the shear modulus 4%, mostly too high (57)."}, "notes": ["The values leave out spin–orbit coupling.", "The remaining notes are on the crystal's structure and ground state.", "The crystal's relaxation began in space group Pca2_1 with 24 atoms in the primitive cell, and ended within 0.03 Å of the higher symmetry of space group Pbcm.", "The gap of a halide in r²SCAN is typically 25 to 35% too narrow, by our tests."], "caution": "Some of these results are doubtful; see the notes after them.", "values": {"bulk_modulus_GPa": null, "shear_modulus_GPa": null, "young_modulus_GPa": null, "poisson_ratio": null, "elastically_stable": null, "elastic_constants_GPa": null, "density_g_per_cm3": 5.58}, "measured": ["Measured on RbTlF4 (Pca21): density 5.77 g/cm³ (measured density)."], "structure": {"cell": {"a": 6.226, "b": 8.295, "c": 8.429}, "sites": [["Rb", "4d", 0.4841, 0.1892, 0.25], ["Tl", "4a", 0, 0, 0], ["F", "4c", 0.1417, 0.25, 0], ["F", "4d", 0.1132, 0.5258, 0.25], ["F", "8e", 0.3017, 0.5772, 0.5671]], "relaxed_in": "r²SCAN", "starting_structure": "a calculated one from the Materials Project"}, "ground_state": {"method": "r²SCAN", "program": "dft", "energy_above_hull_meV_per_atom": 0, "magnetic_order": "none"}, "notes_on_the_results": {"notes": ["A strain of about 1% moves atoms by up to 0.40 Å, too far for the stresses to be taken as linear in it, so there are no reliable elastic constants. The crystal is very soft along that motion, or unstable. Atoms of the site F2, counting that element's sites in the structure's order, move furthest, one of them roughly along [110], under the strain ε₃ = −1%, ε₆ = +1.5% (x along a and y in the plane of a and b).", "A linear fit to the stresses all the same gives, in GPa, C₁₁ = 43.5, C₁₂ = 21.3, C₁₃ = 24.4, C₂₂ = 70.2, C₂₃ = 11.4, C₃₃ = 56.4, C₄₄ = 12.1, C₅₅ = 15.6, C₆₆ = −6.6 (atoms relaxed under strains of about 1%, x along a and y in the plane of a and b). By those the crystal would be mechanically unstable, but such a fit can't show that it is. These numbers may be far off, and don't count as results.", "The remaining notes are on the crystal's structure and ground state.", "Learned potentials relaxed some other structures of this formula and put them higher, and DFT didn't calculate them, so one may still be lower."]}, "run_times": {"this_property": ["r²SCAN relaxation in a fixed cell for the elastic constants, 6 runs (24 atoms, 54 k-points): from 25 s (4 steps) to 46 s (6 steps) on 16 vCPUs, summing to 3.4 min."]}}